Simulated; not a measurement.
{"formula": "LiSr4Si4N8F", "space_group": "P4nc", "property": "Pockels effect", "method": {"name": "r²SCAN perturbation theory for χ⁽²⁾, the Raman tensors, the Born charges and the vibrations at Γ, in a clamped cell at 0 K and at low optical frequency", "program": "The DFT code, with our own scripts for combining those by Veithen, Gonze and Ghosez's formula", "known_error": "In our tests on ten bulk crystals with gaps over 1.5 eV in r²SCAN, a main entry was typically 16% from the measured one and 0.6 to 1.3 times it, but three or four times off against films of AlN and GaN, and other entries were rougher."}, "notes": ["r is in Voigt's notation, with x, y and z along a, b and c. Symmetry gives the entries that aren't listed, and all change sign in the inverted crystal.", "Each largest value is over all polarisations of the light and directions of the field. The field's sense, which isn't given, is the one that makes r positive, and its parts' signs follow that.", "A field E changes the refractive index n by −n³rE/2.", "The remaining notes are on the crystal's structure and ground state.", "The gap in r²SCAN is typically 20 to 30% too narrow, by our tests."], "values": {"largest_r_pm_per_V": 0.54, "largest_n3r_pm_per_V": 4.61, "largest_n3r_over_the_permittivity_along_the_field_pm_per_V": 0.32, "of_the_largest_r": {"light_polarised": "at θ = 90° from z, at any φ", "field": "along c", "electrons_part_pm_per_V": 0.07, "ions_part_pm_per_V": 0.47, "clamped_permittivity_along_the_field": 14.2, "vibrations_that_give_most": [{"frequency_cm-1": 165, "part_pm_per_V": 0.55, "kinetic_energy": "63% on Sr, 19% on N and 10% on F"}, {"frequency_cm-1": 154, "part_pm_per_V": -0.29, "kinetic_energy": "55% on Sr and 24% on N"}]}, "r_pm_per_V": {"r13": -0.54, "r51": -0.17, "r33": 0.0}, "electrons_parts_pm_per_V": {"r13": -0.07, "r51": -0.07, "r33": 0.06}, "ions_parts_pm_per_V": {"r13": -0.47, "r51": -0.1, "r33": -0.06}, "refractive_indices_for_light_polarised": {"across c": 2.049, "along c": 2.061}}, "structure": {"cell": {"a": 9.319, "c": 5.5}, "sites": [["Li", "2a", 0, 0, -0.0009], ["Sr", "8c", 0.0561, 0.2667, 0.4102], ["Si", "8c", 0.1196, 0.7702, 0.9077], ["N", "8c", 0.0644, 0.2085, 0.9142], ["N", "8c", 0.1729, 0.675, 0.6568], ["F", "2a", 0, 0, 0.371]], "relaxed_in": "r²SCAN", "starting_structure": "a calculated one from the Materials Cloud three-dimensional crystals database, as copied in the data set Massive Atomic Diversity"}, "ground_state": {"method": "r²SCAN", "program": "dft", "energy_above_hull_meV_per_atom": 0, "magnetic_order": "none"}, "notes_on_the_results": {"notes": ["The electrons' response keeps r²SCAN's own gap, which is about 2.7 eV on its k-mesh, though a mesh can miss the band edges. The cell is clamped, as above its acoustic resonances, so the part that a piezoelectric strain adds is left out.", "The product n³r is largest for about the same light and field as r.", "The ratio of n³r to the clamped permittivity along the field is largest for about the same light and field as r."]}, "run_times": {"this_property": ["r²SCAN DFPT Raman tensors and χ⁽²⁾ with their ground state (36 atoms, 36 k-points, further k-points of its own for the field's response): 3.1 min on 16 vCPUs (AMD EPYC).", "r²SCAN DFPT Γ-point phonons, permittivity and Born charges with their ground state (36 atoms, 45 k-points, further k-points of its own for the field's response): 2.8 min on 16 vCPUs (Intel Xeon).", "Together these used 94 vCPU-minutes."]}}